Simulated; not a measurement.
{"formula": "HfZrO4", "space_group": "P-1", "property": "vacancy", "of": {"defect": "Zr vacancy", "charge": 0}, "method": {"name": "r²SCAN supercell, relaxed in a fixed cell", "program": "dft", "known_error": "In 25 pure metals the vacancy's energy was 0.3 eV from the measured one on average and up to 1.1 eV off, and five vacancies other than O's in compounds with a gap were 0.2 to 1.1 eV too low; no alloy or metallic compound was checked, and of magnetic compounds only two oxides, whose O vacancies were 0.3 and 0.9 eV too high."}, "notes": ["Those differ slightly, which adds to the error of any difference between the runs, and can by itself fail a check.", "It is in a supercell of 96 atoms that repeats every 10.6 Å.", "In the compound the chemical potential of Zr is at most its element's, and wherever it is lower, the vacancy costs less by as much.", "Only the neutral defect was calculated, though in a crystal with a gap a charged one may cost less.", "The values leave out spin–orbit coupling.", "The remaining notes are on the crystal's structure and ground state.", "The gap in r²SCAN is typically 20 to 30% too narrow, by our tests."], "caution": "Some of these results are doubtful; see the notes after them.", "structure": {"cell": {"a": 5.134, "b": 5.204, "c": 5.313, "alpha": 89.89, "beta": 80.57, "gamma": 89.85}, "sites": [["Hf", "2i", 0.223, 0.4588, 0.2084], ["Zr", "2i", 0.2246, 0.0427, 0.7095], ["O", "2i", 0.0505, 0.7553, 0.9783], ["O", "2i", 0.052, 0.7404, 0.4781], ["O", "2i", 0.429, 0.1673, 0.3436], ["O", "2i", 0.4319, 0.3343, 0.8448]], "relaxed_in": "r²SCAN", "starting_structure": "an ordered model of a disordered alloy, made by putting other elements into a structure from the Materials Project or the Crystallography Open Database and relaxing it with the learned potential PET-OMat"}, "values": {"formation_energy_with_its_atom_put_in_its_element_eV": 15.21, "element_as": "ω-Zr (space group P6/mmm, lower in r²SCAN than its usual form)", "change_of_net_moment_muB": 0.0}, "ground_state": {"method": "r²SCAN", "program": "dft", "energy_above_hull_meV_per_atom": 0, "magnetic_order": "none"}, "notes_on_the_results": {"notes": ["With no atom moved, it would take 20.27 eV in a run without spin, and perhaps far less with spin.", "Relaxing moves the nearest atoms: 7 O by between 1.08 Å inwards and 0.24 Å outwards. That counts only the distance from the site, and the whole move is up to 1.68 Å. The distances that shorten by 0.4 Å or more, to under 3.6 Å, are 1 O–O from 2.84 to 1.42 Å, 1 O–O from 2.59 to 1.45 Å, 1 Hf–O from 3.94 to 3.19 Å, 1 Hf–O from 4.56 to 3.29 Å, 1 Hf–O from 4.55 to 3.44 Å, 1 O–O from 2.80 to 2.33 Å and 2 more, which may include new bonds.", "The crystal's gap in r²SCAN is 4.31 eV, and the vacancy leaves 2.0 empty states in it, about 4.0 eV above the valence band. Its filled levels lie up to about 0.2 eV above the valence band.", "A learned potential (PET-OMat) gave DFT its first guess. It also pushed the atoms around this vacancy to look for other minima, and found 15 low ones, of which DFT took the four lowest. One of those led DFT to the form that counts. Such a search can miss a still lower one. Six further starting structures for DFT had a new bond or two between the vacancy's anions. Those gave no clearly lower form. Also relaxed: the same site from a starting structure with bonded anions, 0.67 eV higher (its largest move is O's 1.76 Å, its shortest new contact is O–O at 1.44 Å and its highest filled level lies about 0.3 eV above the valence band); the same site from another pushed guess, 0.84 eV higher (its largest move is O's 1.00 Å and its shortest new contact is O–O at 1.33 Å); the same site from a starting structure with bonded anions, 1.91 eV higher (its largest move is O's 1.33 Å, its shortest new contact is O–O at 1.46 Å and its highest filled level lies about 0.9 eV above the valence band); the same site from another pushed guess, 2.00 eV higher; the same site from the undistorted crystal, 2.16 eV higher; the same site from a starting structure with bonded anions, 2.48 eV higher; the same site from a starting structure with bonded anions, 2.74 eV higher."]}, "run_times": {"this_property": ["The learned potential PET-OMat, relaxations of a supercell with a vacancy (95 atoms, 1 defect position): 2.7 min on 16 vCPUs (AMD EPYC).", "r²SCAN relaxation in a fixed cell, 17 runs (8 k-points): from 66 s (96 atoms, 6 steps) to 6.4 min (95 atoms, spin-polarised, 16 steps) on 16 vCPUs, summing to 52 min.", "r²SCAN single point, 25 runs (95 atoms): from 54 s (8 k-points) to 1.9 min (8 k-points, spin-polarised) on 16 vCPUs (AMD EPYC), summing to 35 min.", "r²SCAN single point, 2 runs (12 atoms): 8 s (64 k-points) and 12 s (144 k-points) on 4 vCPUs (AMD EPYC).", "r²SCAN single point, 2 runs (95 atoms, 8 k-points, spin-polarised): 4.8 to 5.3 min each on 16 vCPUs (AMD EPYC).", "Together these used 27 vCPU-hours.", "Its runs, timed or not, include those on the perfect crystal, but not any shared ones behind its element's energy."]}}